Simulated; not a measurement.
{"material": "amorphous Al₀.₆Ge₀.₄O₁.₇ on Si", "family": "amorphous insulators on silicon, germanium and other cubic channels", "design": {"channel": "Si", "host": "Al", "guest": "Ge", "share": 0.4, "nitrogen": 0}, "what": "one periodic stack of amorphous Al₀.₆Ge₀.₄O₁.₇ and Si(001), with two interfaces", "formula": "Al30Ge20O101Si88", "method": "A stack is periodic, with two abrupt interfaces on Si(001), and has no native oxide, interlayer, hydrogen or fixed charge. The insulator has just enough extra anions to take the electrons of the faces' cut bonds. The insulator was melted and quenched between the faces by the learned potential PET-MAD, with every mass set to 25 u, under restraints that keep the channel whole, its back bonds free of anions, the anions apart and the film unpolarised. Then r²SCAN relaxed it for up to about eight steps at one k-point, with the channel's inner planes held, and lined up the two sides by the potentials at their atoms. The insulator's edges are medians over 6 cells of the glass alone, which PET-MAD quenched and r²SCAN relaxed. They are from PBE0 with 1/ε∞ of exact exchange, in one snapshot of PET-MAD's zero-point and 300 K vibrations. The channel's edges are HSE06's at r²SCAN's lattice, with the valence edge raised as spin–orbit coupling raises r²SCAN's. The code is our DFT code, but for the channel's lattice and spin–orbit shift and the glass's ε∞, which are VASP's.", "check_against_measurements": {"summary": "This method failed its check, against internal photoemission from one group on 12 channels and photoemission from seven groups on silicon. Between channels, a change in the insulator's conduction edge over the channel's valence edge was 0.68 eV off (root mean square), where 0.5 was allowed and predicting no change gives 0.70. A change of insulator was 0.69 eV off for electrons, against 0.64, and 0.87 for holes, against 0.92. Without silica, both were about twice as far off as predicting no change. Against internal photoemission, the conduction edges of insulators other than silica lay 0.5 eV too low on silicon, on average, and 0.5 eV too high on germanium. Barriers for holes were 0.7 eV too high on average, and Al₂O₃'s and HfO₂'s on silicon 0.9 to 2.3 eV too high. Nine of the alloy channels weren't compared, SiGe among them. The channel's gap, which the barrier for electrons subtracts, is unchecked, as are the density, the permittivity and the bonds.", "properties": {}}, "caveats": ["The potential feels no long-range field, and it sets where the ions near the interface end up, and so the interface's dipole. Melting eight pairs again in r²SCAN moved their mean barriers by up to 0.7 eV, and the standard errors leave that out.", "A stack has a gap if r²SCAN gives it over 0.3 eV at its one k-point. The others are averaged in, and the mean is unsound if they are the majority.", "By our own rule, a cell is partly crystallised if its cations' strongest Bragg peak is over half a perfect crystal's. Glassy ones have 0.15 to 0.4 of it, and some lie between.", "The hybrid's gaps of these glasses can miss those of real films by about 2 eV either way. Silica's is 9.9 eV against a measured 8.9 (Afanas'ev and Stesmans, 2000)."], "why_null": "On silicon, melts by this potential put the conduction edges of Al₂O₃, AlN and ZrO₂ 0.9 to 1.7 eV below those from internal photoemission, so such melts' barriers are left null where the cations are mostly Al or mostly Zr.", "against_photoemission": "This very pair wasn't compared. In the check's Al₂O₃ on Si, the insulator's conduction edge over the channel's valence edge is 1.37 eV below the median of 4 series of measurements (whose values span 0.6 eV), and the barrier for holes is 1.87 eV above the median of 6 series of measurements (whose values span 1.0 eV). This design may miss by another amount.", "this_stack": {"electron_barrier_ev": null, "hole_barrier_ev": null, "r2scan_gap_at_one_k_point_ev": 0.154}, "mean_of_all_stacks": {"electron_barrier_ev": null, "hole_barrier_ev": null, "percent_with_a_gap": 0.0}, "partly_crystallised": false, "strongest_bragg_peak_of_the_cations": 0.191, "mean_atom_of_the_channel_faces": {"bonds_to_insulator_anions": 2.125, "bonds_to_insulator_cations": 0.0, "bonds_along_the_face": 0.0, "share_with_under_four_bonds": 0.0}, "largest_force_left_ev_angstrom": 0.137, "quench_ps": 13.8, "structure_from_learned_potential": {"lattice_angstrom": [[10.88, 0.0, 0.0], [0.0, 10.88, 0.0], [0.0, 0.0, 32.554]], "sites_fractional": [["Si", 0.0687, 0.9997, 0.4408], ["Si", 0.2201, 0.2267, 0.4181], ["Si", 0.0148, 0.5421, 0.4201], ["Si", 0.2387, 0.7293, 0.4159], ["Si", 0.5127, 0.0385, 0.4174], ["Si", 0.7308, 0.2343, 0.4204], ["Si", 0.5269, 0.5199, 0.4187], ["Si", 0.7306, 0.7346, 0.4192], ["Si", 0.1209, 0.385, 0.3806], ["Si", 0.3685, 0.1324, 0.3736], ["Si", 0.1238, 0.8802, 0.3793], ["Si", 0.3778, 0.6181, 0.3755], ["Si", 0.6299, 0.3749, 0.3753], ["Si", 0.8607, 0.1385, 0.3733], ["Si", 0.6183, 0.8796, 0.3797], ["Si", 0.875, 0.6366, 0.375], ["Si", 0.0021, 0.2559, 0.3359], ["Si", 0.2489, 0.9976, 0.3345], ["Si", 0.0026, 0.7582, 0.3346], ["Si", 0.2495, 0.4963, 0.3349], ["Si", 0.5002, 0.2541, 0.3337], ["Si", 0.7474, 0.9966, 0.3355], ["Si", 0.4987, 0.7524, 0.3354], ["Si", 0.7545, 0.5022, 0.3343], ["Si", 0.125, 0.125, 0.2924], ["Si", 0.375, 0.375, 0.2924], ["Si", 0.125, 0.625, 0.2924], ["Si", 0.375, 0.875, 0.2924], ["Si", 0.625, 0.125, 0.2924], ["Si", 0.875, 0.375, 0.2924], ["Si", 0.625, 0.625, 0.2924], ["Si", 0.875, 0.875, 0.2924], ["Si", 0.0, 0.0, 0.2506], ["Si", 0.25, 0.25, 0.2506], ["Si", 0.0, 0.5, 0.2506], ["Si", 0.25, 0.75, 0.2506], ["Si", 0.5, 0.0, 0.2506], ["Si", 0.75, 0.25, 0.2506], ["Si", 0.5, 0.5, 0.2506], ["Si", 0.75, 0.75, 0.2506], ["Si", 0.125, 0.375, 0.2089], ["Si", 0.375, 0.125, 0.2089], ["Si", 0.125, 0.875, 0.2089], ["Si", 0.375, 0.625, 0.2089], ["Si", 0.625, 0.375, 0.2089], ["Si", 0.875, 0.125, 0.2089], ["Si", 0.625, 0.875, 0.2089], ["Si", 0.875, 0.625, 0.2089], ["Si", 0.0, 0.25, 0.1671], ["Si", 0.25, 0.0, 0.1671], ["Si", 0.0, 0.75, 0.1671], ["Si", 0.25, 0.5, 0.1671], ["Si", 0.5, 0.25, 0.1671], ["Si", 0.75, 0.0, 0.1671], ["Si", 0.5, 0.75, 0.1671], ["Si", 0.75, 0.5, 0.1671], ["Si", 0.125, 0.125, 0.1253], ["Si", 0.375, 0.375, 0.1253], ["Si", 0.125, 0.625, 0.1253], ["Si", 0.375, 0.875, 0.1253], ["Si", 0.625, 0.125, 0.1253], ["Si", 0.875, 0.375, 0.1253], ["Si", 0.625, 0.625, 0.1253], ["Si", 0.875, 0.875, 0.1253], ["Si", 0.0062, 0.9947, 0.0811], ["Si", 0.2523, 0.2451, 0.0828], ["Si", 0.0019, 0.4973, 0.0821], ["Si", 0.2493, 0.7533, 0.0844], ["Si", 0.5022, 0.9971, 0.0864], ["Si", 0.7467, 0.2547, 0.0833], ["Si", 0.5033, 0.4973, 0.0824], ["Si", 0.7548, 0.7448, 0.0833], ["Si", 0.1283, 0.3685, 0.041], ["Si", 0.3831, 0.1169, 0.0436], ["Si", 0.139, 0.8725, 0.0365], ["Si", 0.3769, 0.6295, 0.0456], ["Si", 0.6228, 0.3745, 0.0366], ["Si", 0.8748, 0.1261, 0.0451], ["Si", 0.6267, 0.8731, 0.0465], ["Si", 0.8656, 0.6108, 0.0409], ["Si", 0.9765, 0.2622, 0.0014], ["Si", 0.3008, 0.9721, 0.9961], ["Si", 0.0901, 0.7412, 0.9801], ["Si", 0.2435, 0.5165, 0.0046], ["Si", 0.5205, 0.2137, 0.9983], ["Si", 0.7327, 0.0155, 0.0065], ["Si", 0.4982, 0.7582, 0.0039], ["Si", 0.7708, 0.4743, 0.9931], ["O", 0.8241, 0.1098, 0.8304], ["O", 0.3485, 0.8148, 0.5317], ["Al", 0.0897, 0.1811, 0.6778], ["Al", 0.3101, 0.66, 0.5504], ["Al", 0.3864, 0.1607, 0.4928], ["O", 0.0861, 0.848, 0.6062], ["O", 0.1657, 0.5934, 0.5364], ["Al", 0.7561, 0.365, 0.5668], ["O", 0.384, 0.1135, 0.8763], ["Al", 0.226, 0.3088, 0.6119], ["Ge", 0.7341, 0.6881, 0.7909], ["O", 0.2164, 0.8473, 0.6768], ["O", 0.539, 0.8526, 0.5848], ["O", 0.6324, 0.623, 0.4285], ["Al", 0.3354, 0.1654, 0.9274], ["O", 0.739, 0.499, 0.941], ["O", 0.0324, 0.2291, 0.7841], ["O", 0.9804, 0.4154, 0.9054], ["O", 0.7444, 0.9328, 0.6798], ["Al", 0.8193, 0.6038, 0.6211], ["O", 0.9139, 0.4219, 0.5375], ["Al", 0.6613, 0.3842, 0.8147], ["Al", 0.5238, 0.4515, 0.5131], ["Ge", 0.642, 0.8337, 0.8658], ["O", 0.7612, 0.7641, 0.9091], ["O", 0.5793, 0.6777, 0.9721], ["Al", 0.5396, 0.5569, 0.7566], ["O", 0.8732, 0.3662, 0.9865], ["Ge", 0.6021, 0.6527, 0.6657], ["O", 0.7295, 0.9853, 0.5134], ["O", 0.8186, 0.4332, 0.6166], ["O", 0.3563, 0.7836, 0.7474], ["O", 0.2946, 0.8316, 0.8729], ["O", 0.6603, 0.5461, 0.798], ["O", 0.2707, 0.0448, 0.9543], ["O", 0.2512, 0.4951, 0.7233], ["O", 0.2899, 0.2442, 0.4614], ["O", 0.5631, 0.389, 0.7592], ["O", 0.1752, 0.2792, 0.7135], ["O", 0.7951, 0.9442, 0.9704], ["O", 0.3242, 0.7881, 0.4507], ["Al", 0.2856, 0.6341, 0.7553], ["O", 0.9327, 0.9848, 0.4574], ["Al", 0.4896, 0.102, 0.704], ["O", 0.4043, 0.5733, 0.7826], ["O", 0.3258, 0.0621, 0.6904], ["O", 0.1298, 0.3764, 0.5781], ["Al", 0.3133, 0.434, 0.9174], ["O", 0.0694, 0.2009, 0.8657], ["O", 0.7701, 0.3017, 0.7787], ["Al", 0.4153, 0.9409, 0.5615], ["O", 0.3429, 0.0445, 0.5269], ["O", 0.2219, 0.5555, 0.8968], ["Ge", 0.197, 0.7284, 0.8949], ["O", 0.7539, 0.4266, 0.858], ["O", 0.3224, 0.9555, 0.6072], ["Ge", 0.88, 0.1771, 0.7869], ["Ge", 0.9984, 0.6619, 0.7363], ["Al", 0.1129, 0.433, 0.6922], ["O", 0.5566, 0.7067, 0.8845], ["O", 0.8726, 0.6504, 0.7682], ["O", 0.2458, 0.409, 0.6542], ["O", 0.4213, 0.3822, 0.8829], ["O", 0.3337, 0.4783, 0.9678], ["Al", 0.8036, 0.0773, 0.6953], ["O", 0.7836, 0.2092, 0.558], ["O", 0.6332, 0.1176, 0.9903], ["O", 0.4529, 0.5743, 0.5425], ["Al", 0.0773, 0.9158, 0.698], ["O", 0.228, 0.2926, 0.921], ["O", 0.7661, 0.6502, 0.677], ["Al", 0.0717, 0.5281, 0.8726], ["O", 0.3031, 0.693, 0.6043], ["O", 0.7885, 0.3007, 0.4592], ["Ge", 0.6124, 0.9295, 0.6336], ["Al", 0.3704, 0.9552, 0.8497], ["O", 0.0966, 0.1401, 0.4239], ["Al", 0.4928, 0.8464, 0.7724], ["Al", 0.314, 0.9104, 0.4865], ["Ge", 0.1278, 0.9544, 0.7979], ["O", 0.7555, 0.3945, 0.6987], ["O", 0.7384, 0.9824, 0.6037], ["O", 0.4064, 0.8669, 0.9861], ["Al", 0.8326, 0.8012, 0.6722], ["O", 0.9367, 0.5066, 0.4601], ["O", 0.6479, 0.152, 0.7166], ["Ge", 0.8152, 0.3797, 0.9031], ["O", 0.549, 0.8041, 0.6635], ["Al", 0.3156, 0.9244, 0.7215], ["Ge", 0.0504, 0.4992, 0.5571], ["Ge", 0.8043, 0.0737, 0.882], ["Ge", 0.6699, 0.3041, 0.7327], ["O", 0.0029, 0.0467, 0.6809], ["Al", 0.8499, 0.8939, 0.4934], ["O", 0.6906, 0.4449, 0.5205], ["O", 0.9642, 0.7996, 0.7049], ["O", 0.2827, 0.9908, 0.807], ["O", 0.6461, 0.6193, 0.6116], ["O", 0.0545, 0.6894, 0.8727], ["Ge", 0.1251, 0.2871, 0.8244], ["O", 0.5171, 0.0552, 0.6495], ["O", 0.4488, 0.2687, 0.6988], ["O", 0.7537, 0.8002, 0.8272], ["O", 0.6032, 0.3524, 0.5899], ["O", 0.3721, 0.2288, 0.6036], ["O", 0.4362, 0.0223, 0.4611], ["O", 0.8034, 0.2195, 0.9105], ["O", 0.1703, 0.9655, 0.4737], ["Ge", 0.5049, 0.2423, 0.5732], ["O", 0.0023, 0.3238, 0.6683], ["O", 0.781, 0.783, 0.4617], ["O", 0.4726, 0.9767, 0.7397], ["Al", 0.8684, 0.8598, 0.9329], ["O", 0.026, 0.2012, 0.9601], ["O", 0.5597, 0.2627, 0.8278], ["Ge", 0.4139, 0.2623, 0.8476], ["O", 0.0066, 0.5491, 0.699], ["O", 0.5077, 0.887, 0.8267], ["O", 0.1937, 0.7789, 0.9461], ["O", 0.1324, 0.6833, 0.7627], ["O", 0.9259, 0.8254, 0.5335], ["O", 0.5249, 0.5629, 0.7003], ["O", 0.619, 0.1387, 0.4316], ["O", 0.1207, 0.598, 0.9916], ["O", 0.4619, 0.2888, 0.5219], ["Ge", 0.7175, 0.0653, 0.558], ["O", 0.453, 0.2352, 0.9554], ["Ge", 0.8417, 0.3312, 0.6584], ["Al", 0.6522, 0.657, 0.9252], ["O", 0.8527, 0.7684, 0.6202], ["Al", 0.9671, 0.7775, 0.5804], ["O", 0.6631, 0.9885, 0.8833], ["O", 0.9579, 0.7551, 0.9605], ["O", 0.8046, 0.1807, 0.6536], ["O", 0.1617, 0.9527, 0.7419], ["O", 0.2843, 0.2702, 0.8145], ["Al", 0.3366, 0.0905, 0.6373], ["Al", 0.8324, 0.4248, 0.4894], ["O", 0.4857, 0.4628, 0.4617], ["O", 0.0929, 0.443, 0.8288], ["O", 0.1842, 0.1669, 0.6346], ["O", 0.8662, 0.0867, 0.7443], ["Al", 0.0689, 0.2652, 0.9142], ["O", 0.1291, 0.6346, 0.4321], ["O", 0.6089, 0.7347, 0.7586], ["Ge", 0.6014, 0.7018, 0.5597], ["Ge", 0.2326, 0.8227, 0.6227], ["Ge", 0.3204, 0.3568, 0.7028], ["O", 0.5485, 0.088, 0.5645], ["O", 0.9639, 0.6068, 0.5882], ["O", 0.9177, 0.9765, 0.8995]]}, "structure_after_r2scan": {"lattice_angstrom": [[10.88, 0.0, 0.0], [0.0, 10.88, 0.0], [0.0, 0.0, 32.554]], "sites_fractional": [["Si", 0.0714, 0.9951, 0.4394], ["Si", 0.2209, 0.2244, 0.4175], ["Si", 0.016, 0.54, 0.4192], ["Si", 0.2399, 0.7256, 0.4155], ["Si", 0.5136, 0.0367, 0.4165], ["Si", 0.7319, 0.2312, 0.4194], ["Si", 0.5279, 0.5172, 0.4176], ["Si", 0.7303, 0.7319, 0.4187], ["Si", 0.1215, 0.3835, 0.3808], ["Si", 0.3691, 0.1309, 0.3736], ["Si", 0.1252, 0.8774, 0.3782], ["Si", 0.3789, 0.616, 0.3749], ["Si", 0.6307, 0.3729, 0.3744], ["Si", 0.8648, 0.1344, 0.3734], ["Si", 0.6183, 0.8776, 0.3801], ["Si", 0.875, 0.6354, 0.3751], ["Si", 0.0027, 0.2553, 0.336], ["Si", 0.2492, 0.9973, 0.3343], ["Si", 0.002, 0.7564, 0.3343], ["Si", 0.2487, 0.4954, 0.3347], ["Si", 0.4997, 0.2526, 0.3334], ["Si", 0.747, 0.9955, 0.3355], ["Si", 0.4992, 0.7517, 0.3352], ["Si", 0.755, 0.502, 0.3341], ["Si", 0.125, 0.125, 0.2924], ["Si", 0.375, 0.375, 0.2924], ["Si", 0.125, 0.625, 0.2924], ["Si", 0.375, 0.875, 0.2924], ["Si", 0.625, 0.125, 0.2924], ["Si", 0.875, 0.375, 0.2924], ["Si", 0.625, 0.625, 0.2924], ["Si", 0.875, 0.875, 0.2924], ["Si", 0.0, 0.0, 0.2506], ["Si", 0.25, 0.25, 0.2506], ["Si", 0.0, 0.5, 0.2506], ["Si", 0.25, 0.75, 0.2506], ["Si", 0.5, 0.0, 0.2506], ["Si", 0.75, 0.25, 0.2506], ["Si", 0.5, 0.5, 0.2506], ["Si", 0.75, 0.75, 0.2506], ["Si", 0.125, 0.375, 0.2089], ["Si", 0.375, 0.125, 0.2089], ["Si", 0.125, 0.875, 0.2089], ["Si", 0.375, 0.625, 0.2089], ["Si", 0.625, 0.375, 0.2089], ["Si", 0.875, 0.125, 0.2089], ["Si", 0.625, 0.875, 0.2089], ["Si", 0.875, 0.625, 0.2089], ["Si", 0.0, 0.25, 0.1671], ["Si", 0.25, 0.0, 0.1671], ["Si", 0.0, 0.75, 0.1671], ["Si", 0.25, 0.5, 0.1671], ["Si", 0.5, 0.25, 0.1671], ["Si", 0.75, 0.0, 0.1671], ["Si", 0.5, 0.75, 0.1671], ["Si", 0.75, 0.5, 0.1671], ["Si", 0.125, 0.125, 0.1253], ["Si", 0.375, 0.375, 0.1253], ["Si", 0.125, 0.625, 0.1253], ["Si", 0.375, 0.875, 0.1253], ["Si", 0.625, 0.125, 0.1253], ["Si", 0.875, 0.375, 0.1253], ["Si", 0.625, 0.625, 0.1253], ["Si", 0.875, 0.875, 0.1253], ["Si", 0.0051, 0.9954, 0.0811], ["Si", 0.2516, 0.2455, 0.083], ["Si", 0.0034, 0.4961, 0.082], ["Si", 0.248, 0.7541, 0.084], ["Si", 0.5015, 0.9978, 0.0863], ["Si", 0.747, 0.2545, 0.0831], ["Si", 0.5013, 0.4992, 0.0824], ["Si", 0.7528, 0.7489, 0.083], ["Si", 0.1267, 0.3667, 0.0404], ["Si", 0.3807, 0.1176, 0.0435], ["Si", 0.1367, 0.8745, 0.0361], ["Si", 0.374, 0.6291, 0.0449], ["Si", 0.6197, 0.3749, 0.037], ["Si", 0.8726, 0.1243, 0.0443], ["Si", 0.6238, 0.874, 0.0453], ["Si", 0.8602, 0.6073, 0.042], ["Si", 0.9747, 0.2604, 0.0015], ["Si", 0.2972, 0.9731, 0.9971], ["Si", 0.0853, 0.7433, 0.9804], ["Si", 0.2377, 0.5181, 0.0046], ["Si", 0.5167, 0.2155, 0.9991], ["Si", 0.7281, 0.0178, 0.0057], ["Si", 0.493, 0.7592, 0.0039], ["Si", 0.7688, 0.4699, 0.993], ["O", 0.8152, 0.1099, 0.8309], ["O", 0.3504, 0.811, 0.5311], ["Al", 0.0913, 0.1809, 0.6775], ["Al", 0.3117, 0.6564, 0.5494], ["Al", 0.3856, 0.1561, 0.4917], ["O", 0.0865, 0.8436, 0.6069], ["O", 0.1685, 0.5871, 0.5358], ["Al", 0.7579, 0.361, 0.5655], ["O", 0.3813, 0.1115, 0.8767], ["Al", 0.2274, 0.304, 0.6107], ["Ge", 0.7354, 0.6894, 0.7904], ["O", 0.2203, 0.8467, 0.676], ["O", 0.5411, 0.8494, 0.5841], ["O", 0.6324, 0.6199, 0.4284], ["Al", 0.3319, 0.1644, 0.9283], ["O", 0.7356, 0.4966, 0.9408], ["O", 0.0339, 0.2139, 0.7844], ["O", 0.9758, 0.4112, 0.9042], ["O", 0.7493, 0.9301, 0.6784], ["Al", 0.8215, 0.6001, 0.6198], ["O", 0.9142, 0.4193, 0.5365], ["Al", 0.6604, 0.3813, 0.8136], ["Al", 0.5245, 0.4478, 0.5116], ["Ge", 0.6397, 0.8315, 0.866], ["O", 0.7563, 0.7632, 0.909], ["O", 0.572, 0.6786, 0.9712], ["Al", 0.5434, 0.5557, 0.7558], ["O", 0.8728, 0.365, 0.9852], ["Ge", 0.607, 0.6488, 0.6647], ["O", 0.7342, 0.9803, 0.5126], ["O", 0.8211, 0.4296, 0.6154], ["O", 0.3581, 0.7832, 0.7468], ["O", 0.2847, 0.8289, 0.8704], ["O", 0.668, 0.544, 0.7957], ["O", 0.266, 0.0443, 0.9547], ["O", 0.2554, 0.4949, 0.7215], ["O", 0.2892, 0.2415, 0.4613], ["O", 0.5675, 0.3874, 0.7586], ["O", 0.1767, 0.2791, 0.7131], ["O", 0.7847, 0.9496, 0.9676], ["O", 0.3254, 0.783, 0.4506], ["Al", 0.2893, 0.6326, 0.7544], ["O", 0.9358, 0.9786, 0.4566], ["Al", 0.4929, 0.1001, 0.7033], ["O", 0.4077, 0.5719, 0.7815], ["O", 0.3291, 0.061, 0.6897], ["O", 0.1278, 0.3723, 0.5782], ["Al", 0.3088, 0.4332, 0.9166], ["O", 0.0648, 0.1961, 0.866], ["O", 0.773, 0.2978, 0.7782], ["Al", 0.4178, 0.9372, 0.5606], ["O", 0.3452, 0.0412, 0.5267], ["O", 0.2163, 0.5524, 0.8943], ["Ge", 0.1889, 0.7246, 0.8933], ["O", 0.7489, 0.4234, 0.8577], ["O", 0.3239, 0.9526, 0.6063], ["Ge", 0.8781, 0.1692, 0.7872], ["Ge", 0.0015, 0.6615, 0.7355], ["Al", 0.1155, 0.4322, 0.6913], ["O", 0.5537, 0.7035, 0.8834], ["O", 0.8757, 0.6622, 0.7674], ["O", 0.2485, 0.4048, 0.6531], ["O", 0.4185, 0.3817, 0.8824], ["O", 0.324, 0.4819, 0.9664], ["Al", 0.81, 0.073, 0.6946], ["O", 0.7875, 0.2054, 0.557], ["O", 0.6294, 0.1208, 0.9899], ["O", 0.4551, 0.5709, 0.5422], ["Al", 0.0807, 0.9146, 0.6968], ["O", 0.2245, 0.2912, 0.9198], ["O", 0.7706, 0.6464, 0.6759], ["Al", 0.0653, 0.5238, 0.871], ["O", 0.3042, 0.69, 0.6034], ["O", 0.7878, 0.297, 0.4589], ["Ge", 0.6156, 0.9269, 0.6321], ["Al", 0.3665, 0.9536, 0.8497], ["O", 0.0983, 0.1365, 0.4231], ["Al", 0.4933, 0.846, 0.7724], ["Al", 0.3163, 0.9071, 0.4854], ["Ge", 0.127, 0.9626, 0.797], ["O", 0.7594, 0.3921, 0.6981], ["O", 0.7415, 0.9805, 0.6027], ["O", 0.4007, 0.8666, 0.9856], ["Al", 0.836, 0.7978, 0.6708], ["O", 0.9384, 0.5036, 0.4595], ["O", 0.6503, 0.1507, 0.7153], ["Ge", 0.8102, 0.3773, 0.903], ["O", 0.5558, 0.8005, 0.6622], ["Al", 0.3178, 0.9247, 0.7214], ["Ge", 0.051, 0.4949, 0.556], ["Ge", 0.799, 0.0715, 0.8827], ["Ge", 0.6737, 0.3016, 0.7321], ["O", 0.004, 0.0469, 0.6815], ["Al", 0.8536, 0.8878, 0.4921], ["O", 0.6908, 0.4408, 0.5197], ["O", 0.9693, 0.7967, 0.7027], ["O", 0.283, 0.9935, 0.8063], ["O", 0.648, 0.6131, 0.6111], ["O", 0.0463, 0.6844, 0.8711], ["Ge", 0.1223, 0.2807, 0.8248], ["O", 0.5192, 0.0509, 0.6488], ["O", 0.4508, 0.2676, 0.6983], ["O", 0.7515, 0.8003, 0.8272], ["O", 0.6067, 0.3454, 0.5897], ["O", 0.3738, 0.2245, 0.6025], ["O", 0.4371, 0.0186, 0.4605], ["O", 0.7963, 0.2175, 0.9108], ["O", 0.1735, 0.9638, 0.4727], ["Ge", 0.5074, 0.2376, 0.5721], ["O", 0.0045, 0.3232, 0.6676], ["O", 0.7822, 0.777, 0.4616], ["O", 0.4745, 0.9765, 0.7396], ["Al", 0.863, 0.8596, 0.9333], ["O", 0.023, 0.1988, 0.9599], ["O", 0.5559, 0.2617, 0.8266], ["Ge", 0.4121, 0.2601, 0.848], ["O", 0.0084, 0.5466, 0.699], ["O", 0.5042, 0.8849, 0.8268], ["O", 0.1843, 0.7761, 0.9441], ["O", 0.1361, 0.6814, 0.7615], ["O", 0.9307, 0.8213, 0.5325], ["O", 0.5297, 0.5613, 0.6996], ["O", 0.6191, 0.1371, 0.4313], ["O", 0.1141, 0.5994, 0.9919], ["O", 0.4631, 0.2853, 0.5213], ["Ge", 0.721, 0.0618, 0.5566], ["O", 0.4476, 0.2376, 0.956], ["Ge", 0.8435, 0.3287, 0.6574], ["Al", 0.6468, 0.6559, 0.9252], ["O", 0.8537, 0.7649, 0.6188], ["Al", 0.969, 0.774, 0.5795], ["O", 0.6573, 0.9872, 0.8829], ["O", 0.95, 0.7572, 0.9625], ["O", 0.8091, 0.1775, 0.6533], ["O", 0.163, 0.9526, 0.741], ["O", 0.2815, 0.2675, 0.8151], ["Al", 0.3388, 0.0874, 0.6365], ["Al", 0.8334, 0.4217, 0.488], ["O", 0.4842, 0.4608, 0.4608], ["O", 0.084, 0.4358, 0.8274], ["O", 0.1862, 0.1639, 0.6345], ["O", 0.8626, 0.0768, 0.7451], ["Al", 0.0656, 0.2621, 0.9142], ["O", 0.1291, 0.6338, 0.4319], ["O", 0.6093, 0.7345, 0.7585], ["Ge", 0.6024, 0.6965, 0.5583], ["Ge", 0.2347, 0.82, 0.622], ["Ge", 0.3223, 0.3549, 0.7017], ["O", 0.5518, 0.0838, 0.5634], ["O", 0.9663, 0.603, 0.5875], ["O", 0.9137, 0.9732, 0.8985]]}, "definitions": "The barrier for holes is the channel's valence edge less the insulator's, and that for electrons is the insulator's conduction edge less the channel's. By our own rule, the glass's valence edge passes over one filled level for every 20 anions, which in oxides usually puts it 0.2 to 0.7 eV under the highest, and with nitrogen can put it further. Its conduction edge passes over up to as many empty levels that are spread over fewer than ten atoms.", "run_times": ["r²SCAN and HSE06 on the channel's crystal in our DFT code (8 atoms): 26 s on 16 vCPUs (Intel Xeon).", "melt, quench and vibrations of the glass with PET-MAD, 6 runs (116 atoms): 2,377 to 3,209 s each on 4 vCPUs (AMD EPYC).", "r²SCAN relaxation of the glass in our DFT code, 6 runs (116 atoms): 170 to 387 s each on 16 vCPUs (AMD EPYC, Intel Xeon).", "levels of the glass in our DFT code, once with HSE06 and twice with dielectric-dependent PBE0, 6 runs (116 atoms): 204 to 743 s each on 16 vCPUs (AMD EPYC, Intel Xeon).", "melt and quench of the insulator on the channel with PET-MAD, 10 runs (239 atoms): 960 to 1,611 s each on 16 vCPUs (AMD EPYC, Intel Xeon).", "r²SCAN relaxation of the stack in our DFT code, 10 runs (239 atoms): 114 to 438 s each on 16 vCPUs (AMD EPYC, Intel Xeon)."]}